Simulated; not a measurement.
{"formula": "CdSnP2", "space_group": "I-42d", "property": "refractive index and optical absorption", "method": {"name": "r²SCAN+rVV10 by independent particles, moved to HSE06's gap, without excitons, local fields, phonons or spin–orbit coupling", "program": "dft", "known_error": "In our tests on 54 crystals with direct gaps over 1.2 eV, it missed the refractive index measured below the gap by 3% on average, while Abbe numbers were about a quarter too high, and absorption near the edge was often only half the measured."}, "notes": ["The onsets share the error of HSE06's gap. In our tests on 150 semiconductors to which it gave 1 to 4 eV, HSE06 missed the measured gap by 0.3 eV on average, and was up to about 1 eV too narrow in ionic ones."], "caution": "Some of these results are doubtful; see the notes after them.", "structure": {"cell": {"a": 5.911, "c": 11.551}, "sites": [["Cd", "4a", 0, 0, 0], ["Sn", "4b", 0, 0, 0.5], ["P", "8d", 0.2571, 0.25, 0.125]], "relaxed_in": "r²SCAN+rVV10", "starting_structure": "a calculated one from the Materials Project"}, "values": {"refractive_index_at_long_wavelengths": 3.16, "electronic_permittivity": 9.99, "refractive_index_at_589_nm": 3.7, "refractive_index_at_589_nm_by_polarisation": {"across c": 3.69, "along c": 3.72}, "birefringence_at_long_wavelengths": 0.017, "birefringence_at_589_nm": 0.026, "abbe_number": null, "onset_of_direct_absorption_at_1_per_μm_eV": 1.32, "onset_above_band_gap_eV": 0.12, "onset_of_direct_absorption_at_10_per_μm_eV": 2.33, "direct_absorption_at_589_nm_per_μm": 6.5, "efficiency_of_an_ideal_solar_cell_0.5_μm_thick_by_direct_absorption_percent": 29.4}, "measured": ["Measured: electronic permittivity 10 (chalcopyrite, 300 K, unpolarized, infrared).", "Measured: electronic permittivity 10 (chalcopyrite).", "Measured: refractive index 3.1 (chalcopyrite, at 1600 nm).", "Measured: refractive index 3.1 (chalcopyrite, at 1600 nm, in the basal plane)."], "ground_state": {"method": "r²SCAN+rVV10", "program": "dft", "energy_above_hull_meV_per_atom": 0, "magnetic_order": "none"}, "notes_on_the_results": {"notes": ["Every transition is moved up by 0.39 eV, which makes the least direct gap 1.20 eV, as in HSE06. That is also its band gap.", "The transition across r²SCAN+rVV10's least direct gap, at Γ, is allowed: its Kane energy 2|p|²/m is 3.9 eV, as a mean over polarisations (0.00 across c and 12 along c). Another strong transition lies only 0.12 eV higher, and isn't counted.", "Some polarisation reaches 1 per μm at 1.26 eV, and at 1.36 eV all of them do, a spread of 0.10 eV. By axis, it is first reached at 1.36 eV across c and 1.26 eV along c.", "Up to 8 eV, the mean ε₂, smoothed, has peaks of 11 at 2.8 eV and 15 at 4.9 eV.", "Light of 589 nm lies above the direct gap, so the index there is the real part of a complex one, which we haven't tested and which can change fast with the wavelength. The mean index rises by 0.5877 from 656 to 486 nm, for an Abbe number of 4.6, which doesn't count, since the crystal absorbs at or near those wavelengths.", "Sunlight (AM1.5G) offers 39.9 mA/cm² above the band gap of 1.20 eV, of which a film 500 nm thick on a mirror, with no reflection at its front, absorbs 35.3. With only the radiative loss of a perfect absorber with that gap, a film's efficiency would be 29.4%.", "The remaining notes are on the crystal's structure and ground state.", "At its size, the gap in r²SCAN+rVV10 is typically 20 to 40% too narrow, by our tests, and can be under half the real one."]}, "run_times": {"this_property": ["HSE06 single point (8 atoms, 75 k-points): 16 s on 16 vCPUs (AMD EPYC).", "r²SCAN+rVV10 single point with independent-particle optics, 2 runs (8 atoms, 147 k-points): 30 s (1 k-point for the optics, 13 empty bands) and 2.6 min (38 empty bands) on 4 vCPUs.", "Together these used 17 vCPU-minutes."]}}